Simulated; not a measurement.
{"formula": "Ti4Sb2AsP", "space_group": "P-3m1", "property": "orbital make-up of the electronic states", "method": {"name": "r²SCAN, with Löwdin's projections of the states", "program": "our DFT code", "known_error": "In our tests on 61 crystals, our DFT code and VASP agreed within 0.05 eV on a centre and 1 point on a share nine times in ten, but another choice of orbitals often changes a share by 10 to 60% of itself, and typically moves a centre by 0.1 eV, or by 0.3 for an early metal's d and 0.7 for a metal's p."}, "notes": ["Our DFT code projects the states on free atoms' orbitals, made orthogonal by Löwdin's method, and our own script averages over energy, so counts and shares are approximate.", "A shell's centre is the mean energy of the middle 80% of its filled states, over all its element's atoms, and its marks are the means around their 10% and 90% points. Its count includes its share of the bonds, so a formally empty shell has one too.", "Energies are from the Fermi level, and states are counted down to −17 eV. A shell may have gaps between its marks, so its centre is a mean and needn't be a level. Weight in a distant band can pull a mark far out, and the centre too.", "Densities of states are of both spins, and are converged to about 5%, except beside narrow peaks and in dips. Those at the Fermi level are averaged over about 0.1 eV, so beside a steep edge they take in its tail.", "The rest of the states lies in shells that aren't named, such as most elements' outer s, or in no orbital, as between the atoms. Most metals' empty p shells aren't projected on, so their neighbours' counts and shares take in part of that weight.", "These states are calculated without spin–orbit coupling, which would split Sb 5p."], "values": {"filled_shells": {"Ti 3d": {"electrons_per_atom": 3.0, "centre_eV": -2.2, "lower_mark_eV": -5.9, "upper_mark_eV": -0.3}, "Sb 5s": {"electrons_per_atom": 1.6, "centre_eV": -9.75, "lower_mark_eV": -10.8, "upper_mark_eV": -7.3}, "Sb 5p": {"electrons_per_atom": 3.7, "centre_eV": -3.06, "lower_mark_eV": -5.3, "upper_mark_eV": -1.2}, "As 4s": {"electrons_per_atom": 1.6, "centre_eV": -11.94, "lower_mark_eV": -12.7, "upper_mark_eV": -10.3}, "As 4p": {"electrons_per_atom": 3.9, "centre_eV": -3.96, "lower_mark_eV": -5.5, "upper_mark_eV": -2.6}, "P 3p": {"electrons_per_atom": 3.9, "centre_eV": -4.02, "lower_mark_eV": -5.5, "upper_mark_eV": -2.6}}, "states_at_the_fermi_level_per_eV_per_atom": 0.36, "mean_states_per_eV_per_atom_in_ranges_from_the_fermi_level": {"−1.5 to 0 eV": 0.53, "−0.3 to 0 eV": 0.44, "0 to 0.3 eV": 0.36, "0 to 1.5 eV": 0.96}, "shares_at_the_fermi_level_percent": {"Ti 3d": 91, "Sb 5p": 3, "As 4p": 1, "P 3p": 1, "the rest": 4}, "states_at_the_fermi_level_per_eV_per_atom_of_its_element": {"Ti 3d": 0.66, "Sb 5s": 0.006, "Sb 5p": 0.046, "As 4s": 0.0, "As 4p": 0.024, "P 3p": 0.023}}, "structure": {"cell": {"a": 3.691, "c": 12.591}, "sites": [["Ti", "2d", "1/3", "2/3", 0.109], ["Ti", "2d", "1/3", "2/3", 0.4017], ["Sb", "2d", "1/3", "2/3", 0.7461], ["As", "1a", 0, 0, 0], ["P", "1b", 0, 0, 0.5]], "relaxed_in": "r²SCAN", "starting_structure": "a calculated one from the Open Quantum Materials Database"}, "ground_state": {"method": "r²SCAN", "program": "our DFT code", "energy_above_hull_meV_per_atom": 3, "magnetic_order": "none"}, "notes_on_the_results": {"notes": ["Within 1.5 eV of the Fermi level the density of states, per eV and atom and averaged over about 0.1 eV, is highest (1.93) at +1.40 eV. Within 1.5 eV of the Fermi level it is lowest (0.35) at +0.10 eV."]}, "run_times": {"this_property": ["Our DFT code, r²SCAN single point with density of states (8 atoms, 363 k-points, 2,646-point k-mesh for the density of states): 15 s on 16 vCPUs (AMD EPYC)."]}}